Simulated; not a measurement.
{"formula": "Ag2Hf3OF12", "space_group": "R-3m", "property": "relaxed structure and formation energy", "method": {"name": "r²SCAN", "program": "dft", "known_error": "On oxides and halides in our tests, it missed measured formation enthalpies by 0.07 eV per atom and volumes by 1% on average. Its competing phases and elements may have used any of our builds. Put on one zero, their energies agreed within 0.13 meV per atom in nine of ten, but about one magnetic run in fifty ended in another state."}, "notes": ["A learned potential took the relaxation's first steps, and DFT finished it. No distortion of lower symmetry was looked for, except any that an order of spins or orbitals brings, so the crystal may be unstable against one.", "The values with spin–orbit coupling rest on a further run, with no atom moved. All the others leave it out.", "The hull is built from a list of measured and predicted phases of these elements, in the same method. Most of those were relaxed by a learned potential and then loosely by DFT, which in a few left the potential's cell as it was.", "In our tests the cohesive energies of 22 transition metals missed by 0.4 eV per atom on average, and a compound carries its elements' errors in proportion.", "A label such as Ag1 counts that element's sites, in the structure's order.", "The formation energy is relative to fcc Ag, hcp Hf, O₂ molecules and F₂ molecules.", "Our list of phases has no other structure of this formula, so none was compared.", "r²SCAN puts Cu's and Ag's filled d levels too high, so such a compound's gap is typically 1 to 2 eV too narrow, and can close."], "structure": {"cell": {"a": 7.605, "c": 27.001}, "sites": [["Ag", "3a", 0, 0, 0], ["Ag", "3b", 0, 0, 0.5], ["Ag", "6c", 0, 0, 0.134], ["Hf", "18h", 0.1515, 0.8485, 0.2671], ["O", "6c", 0, 0, 0.2833], ["F", "18f", 0.347, 0, 0], ["F", "18h", 0.1119, 0.8881, 0.5877], ["F", "18h", 0.1433, 0.8567, 0.194], ["F", "18h", 0.1606, 0.8394, 0.9185]], "relaxed_in": "r²SCAN", "before_relaxation": {"source": "a guess, made by putting other elements into another crystal's structure, and relaxing or resizing it with learned potentials", "space_group": "R-3m", "cell": {"a": 7.587, "c": 27.152}, "sites": [["Ag", "3a", 0, 0, 0], ["Ag", "3b", 0, 0, 0.5], ["Ag", "6c", 0, 0, 0.1356], ["Hf", "18h", 0.1515, 0.8485, 0.2674], ["O", "6c", 0, 0, 0.2842], ["F", "18f", 0.3467, 0, 0], ["F", "18h", 0.1119, 0.8881, 0.588], ["F", "18h", 0.1438, 0.8562, 0.1946], ["F", "18h", 0.1603, 0.8397, 0.9185]]}}, "values": {"formation_energy_eV_per_atom": -3.439, "energy_above_hull_meV_per_atom": 0, "cohesive_energy_eV_per_atom": 5.56, "band_gap_eV": 3.52, "gap_is_direct": false, "least_direct_gap_eV": 3.56, "density_g_per_cm3": 7.33, "volume_Å3_per_atom": 12.52, "magnetic_order": "none", "formation_energy_with_spin_orbit_eV_per_atom": -3.434, "band_gap_with_spin_orbit_eV": 3.43, "least_direct_gap_with_spin_orbit_eV": 3.46, "dimensions_of_bonding": 3, "is_polar": false, "nearest_neighbours_Å": {"Hf–F": 1.98, "Hf–O": 2.04, "Ag–F": 2.49}, "neighbours": {"Ag1": "12 F (6 at 2.64 and 6 at 3.05 Å) [distorted AgF₁₂ cuboctahedron; 6 more F at 3.61 Å]", "Ag2": "12 F (6 at 2.61 and 6 at 2.79 Å) [distorted AgF₁₂ icosahedron]", "Ag3": "6 F (3 at 2.49 and 3 at 2.55 Å) [AgF₆ octahedron, angles 82 to 93°]", "Hf": "7 F at 1.98 to 2.19 Å and 1 O at 2.04 Å", "O": "3 Hf at 2.04 Å", "F1": "2 Hf at 2.14 Å (114° apart) and 1 Ag at 2.64 Å", "F2": "2 Hf at 2.12 Å (156° apart) and 1 Ag at 2.79 Å", "F3": "1 Hf at 1.98 Å and 2 Ag at 2.49 and 2.61 Å", "F4": "2 Hf at 2.19 Å (104° apart) and 2 Ag at 2.55 and 3.05 Å"}, "shortest_distances_of_other_pairs_Å": {"Hf–Hf": 3.46, "Ag–Hf": 3.62, "Ag–Ag": 3.62}, "lowest_mixture_of_other_formulas": [{"formula": "Ag7Hf6F31", "space_group": "R-3", "share_of_atoms": 0.698, "formation_energy_eV_per_atom": -3.18, "structure_is_by_analogy": true}, {"formula": "HfF4", "space_group": "P4_2/m", "share_of_atoms": 0.218, "formation_energy_eV_per_atom": -4.076, "structure_is_by_analogy": true}, {"formula": "HfO2", "space_group": "P2_1/c", "share_of_atoms": 0.083, "formation_energy_eV_per_atom": -3.802, "structure_is_from": "the Materials Project"}], "energy_above_that_mixture_meV_per_atom": -12}, "notes_on_the_results": {"notes": ["Through its 12 F, Ag1 shares faces with 2 Ag, and edges with 12 Hf. Through its 12 F, Ag2 shares faces with 6 Hf, and corners with 6 Ag. Through its 6 F, Ag3 shares a face with 1 Ag, and corners with 3 Ag (Ag–F–Ag 123°) and 9 Hf. Through its 1 O and 7 F, Hf shares a face with 1 Ag, edges with 2 Ag and 3 Hf, and corners with 3 Ag and 2 Hf.", "The HfF₄ in the mixture lies 6 meV per atom below a measured form, which is in space group C2/c (COD 1539700).", "The relaxed crystal is itself among the listed phases, one built by analogy with a form of K₂Hf₃OF₁₂.", "No moments survive from a start with parallel spins.", "The band gap is indirect, from the zone-boundary point k = (0, 0.5, 1) to Γ. The least direct gap lies at Γ. Here k is in the reciprocal axes of the conventional cell."]}, "run_times": {"relaxation_and_ground_state": ["The learned potential PET-MAD, first guess at the structure, which DFT may not use (36 atoms): 17 s on 4 vCPUs (AMD EPYC).", "r²SCAN single point, 2 runs (36 atoms): 14 s (16 k-points) and 24 s (25 k-points, spin-polarised) on 4 vCPUs (AMD EPYC).", "r²SCAN relaxation, 2 runs (36 atoms): 13 s (25 k-points, 7 steps) and 14 s (108 k-points, 2 steps) on 16 vCPUs (AMD EPYC).", "r²SCAN single point with band energies, 2 runs (36 atoms, 25 k-points): 12 s (bands at 19 k-points) and 19 s (bands at 39 k-points) on 16 vCPUs (AMD EPYC).", "r²SCAN+SOC single point with band energies (36 atoms, 16 k-points, bands at 10 k-points): 15 s on 16 vCPUs (AMD EPYC).", "Together these used 23 vCPU-minutes."]}}